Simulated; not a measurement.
{"formula": "Sc4P3S", "space_group": "Cmmm", "property": "plasma frequency and Fermi velocity", "method": {"name": "r²SCAN", "program": "The DFT code and BoltzTraP2 26.3.1", "known_error": "In our tests on 28 metals, its plasma frequencies missed the measured ones by 13% in the median and were mostly too high, most of all in the magnets Fe and FeSn, at 1.7 and 2.6 times the measured."}, "notes": ["BoltzTraP2 interpolated the bands from 602 irreducible k-points. The sums over the Fermi surface are at 300 K, without spin–orbit coupling. The plasma frequency is Drude's, unscreened. All electrons are taken to have one mean free path λ, which isn't calculated. Correlations that make electrons heavier are left out."], "structure": {"cell": {"a": 7.488, "b": 10.579, "c": 3.741}, "sites": [["Sc", "4g", 0.2553, 0, 0], ["Sc", "4j", 0, 0.252, 0.5], ["P", "2c", 0.5, 0, 0.5], ["P", "4e", 0.25, 0.25, 0], ["S", "2d", 0, 0, 0.5]], "relaxed_in": "r²SCAN", "starting_structure": "a calculated one from the Alexandria database"}, "values": {"plasma_frequency_eV": 4.11, "rms_fermi_velocity_1e5_m_per_s": 7.42, "resistivity_times_mean_free_path_1e-16_ohm_m2": 21.8, "lowest_plasma_frequency_eV": 4.07, "highest_plasma_frequency_eV": 4.15, "resistivity_times_mean_free_path_along_best_axis_1e-16_ohm_m2": 21.4, "resistivity_times_mean_free_path_along_worst_axis_1e-16_ohm_m2": 22.2}, "ground_state": {"method": "r²SCAN", "program": "dft", "energy_above_hull_meV_per_atom": 2, "magnetic_order": "none"}, "notes_on_the_results": {"notes": ["The plasma frequency is 4.15 eV along c, 4.11 along b and 4.07 along a, with a root mean square of 4.11. On their own k-mesh, these sums have 0.22 states per eV and atom at the Fermi level.", "The resistivity times λ is 21.4 × 10⁻¹⁶ Ω m² along c, 21.7 along a and 22.2 along b, with a harmonic mean of 21.8."]}, "run_times": {"this_property": ["r²SCAN single point with band energies (8 atoms, 324 k-points, bands at 100 k-points): 14 s on 4 vCPUs (AMD EPYC).", "r²SCAN single point with band energies, 4 runs (8 atoms, 324 k-points): from 10 s (bands at 320 k-points) to 15 s (bands at 602 k-points) on 16 vCPUs (AMD EPYC), summing to 48 s.", "BoltzTraP2, band interpolation and Boltzmann transport, 3 runs (8 atoms, 5 bands): from 5 s (100 irreducible k-points) to 5 s (602 irreducible k-points) on 4 vCPUs (Intel Xeon), summing to 15 s.", "Together these used 15 vCPU-minutes."]}}